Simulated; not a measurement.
{"formula": "LaNiPtGa2", "space_group": "P4/nmm", "property": "orbital make-up of the electronic states", "method": {"name": "r²SCAN, with Löwdin's projections of the states", "program": "our DFT code", "known_error": "In our tests on 61 crystals, our DFT code and VASP agreed within 0.05 eV on a centre and 1 point on a share nine times in ten, but another choice of orbitals often changes a share by 10 to 60% of itself, and typically moves a centre by 0.1 eV, or by 0.3 for an early metal's d and 0.7 for a metal's p."}, "notes": ["Our DFT code projects the states on free atoms' orbitals, made orthogonal by Löwdin's method, and our own script averages over energy, so counts and shares are approximate.", "A shell's centre is the mean energy of the middle 80% of its filled states, over all its element's atoms, and its marks are the means around their 10% and 90% points. Its count includes its share of the bonds, so a formally empty shell has one too.", "Energies are from the Fermi level, and states are counted down to −12 eV, or −17 for La 5d, Ga 4s and Ga 4p. A shell may have gaps between its marks, so its centre is a mean and needn't be a level. Weight in a distant band can pull a mark far out, and the centre too.", "Densities of states are of both spins, and are converged to about 5%, except beside narrow peaks and in dips. Those at the Fermi level are averaged over about 0.1 eV, so beside a steep edge they take in its tail.", "The rest of the states lies in shells that aren't named, such as most elements' outer s, or in no orbital, as between the atoms. Most metals' empty p shells aren't projected on, so their neighbours' counts and shares take in part of that weight.", "The d shell of La is wide enough to take in part of the neighbours' states, so its weight in the filled states and at the Fermi level can be too high.", "The f shell of La is empty in the free atom, so its count is mixed in from other states, and its weight in the filled states and at the Fermi level depends much on the projection.", "These states are calculated without spin–orbit coupling, which would split Pt 5d."], "values": {"filled_shells": {"La 5d": {"electrons_per_atom": 2.1, "centre_eV": -2.8, "lower_mark_eV": -7.1, "upper_mark_eV": -0.3}, "La 4f": {"electrons_per_atom": 0.2, "centre_eV": -1.92, "lower_mark_eV": -4.7, "upper_mark_eV": -0.2}, "Ni 3d": {"electrons_per_atom": 8.9, "centre_eV": -1.84, "lower_mark_eV": -2.8, "upper_mark_eV": -0.9}, "Pt 5d": {"electrons_per_atom": 8.9, "centre_eV": -3.62, "lower_mark_eV": -5.1, "upper_mark_eV": -2.2}, "Ga 4s": {"electrons_per_atom": 1.2, "centre_eV": -6.76, "lower_mark_eV": -8.8, "upper_mark_eV": -2.0}, "Ga 4p": {"electrons_per_atom": 2.2, "centre_eV": -3.0, "lower_mark_eV": -6.3, "upper_mark_eV": -0.4}}, "states_at_the_fermi_level_per_eV_per_atom": 0.59, "mean_states_per_eV_per_atom_in_ranges_from_the_fermi_level": {"−1.5 to 0 eV": 0.65, "−0.3 to 0 eV": 0.63, "0 to 0.3 eV": 0.66, "0 to 1.5 eV": 0.51}, "shares_at_the_fermi_level_percent": {"Ga 4p": 35, "La 5d": 25, "Ni 3d": 20, "Pt 5d": 7, "Ga 4s": 4, "La 4f": 3, "the rest": 7}, "states_at_the_fermi_level_per_eV_per_atom_of_its_element": {"La 5d": 0.73, "La 4f": 0.083, "Ni 3d": 0.58, "Pt 5d": 0.21, "Ga 4s": 0.052, "Ga 4p": 0.51}}, "structure": {"origin_choice": 2, "cell": {"a": 4.348, "c": 9.801}, "sites": [["La", "2c", 0.25, 0.25, 0.2393], ["Ni", "2a", 0.75, 0.25, 0], ["Pt", "2c", 0.25, 0.25, 0.6375], ["Ga", "2b", 0.75, 0.25, 0.5], ["Ga", "2c", 0.25, 0.25, 0.8949]], "relaxed_in": "r²SCAN", "starting_structure": "a calculated one from the Open Quantum Materials Database"}, "ground_state": {"method": "r²SCAN", "program": "our DFT code", "energy_above_hull_meV_per_atom": 8, "magnetic_order": "none"}, "notes_on_the_results": {"notes": ["Within 1.5 eV of the Fermi level the density of states, per eV and atom and averaged over about 0.1 eV, is highest (1.77) at the lower end of that range. Within 1.5 eV of the Fermi level it is lowest (0.34) at +1.45 eV."]}, "run_times": {"this_property": ["Our DFT code, r²SCAN single point with density of states (10 atoms, 256 k-points, 1,575-point k-mesh for the density of states): 19 s on 16 vCPUs (AMD EPYC)."]}}